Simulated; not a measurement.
{"formula": "Ti3C2O", "space_group": "C2/m", "property": "electric field gradients and quadrupole couplings", "method": {"name": "r²SCAN", "program": "dft", "known_error": "In our tests on 74 crystals, 83 quadrupole couplings of various elements lay typically 10% from the measured ones, and within 25% four times in five, though small ones can be far off."}, "notes": ["The gradients are for atoms at rest. Vzz is the tensor's principal value of largest size. A coupling is the size of eQVzz/h, for the isotope's tabulated quadrupole moment Q (Stone, IAEA, INDC(NDS)-0833, 2021). A site's number counts its element's sites in the structure's order."], "caution": "Some of these results are doubtful; see the notes after them.", "structure": {"cell": {"a": 5.276, "b": 9.124, "c": 5.299, "beta": 109.52}, "sites": [["Ti", "4i", 0.2639, 0, 0.7561], ["Ti", "8j", 0.2487, 0.3388, 0.764], ["C", "2a", 0, 0, 0], ["C", "2d", 0, 0.5, 0.5], ["C", "4g", 0, 0.3333, 0], ["O", "4h", 0, 0.166, 0.5]], "relaxed_in": "r²SCAN", "starting_structure": "a guess, made by putting other elements into another crystal's structure, and relaxing or resizing it with learned potentials"}, "values": {"sites": {"Ti1": {"Vzz_1e21_V_per_m2": -4.4, "asymmetry": 0.15, "Vzz_axis": "towards a neighbouring C", "isotope": "49Ti", "quadrupole_coupling_size_MHz": 26.3, "highest_NQR_line_MHz": 5.62}, "Ti2": {"Vzz_1e21_V_per_m2": -4.51, "asymmetry": 0.27, "Vzz_axis": "towards a neighbouring C", "isotope": "49Ti", "quadrupole_coupling_size_MHz": 27.0, "highest_NQR_line_MHz": 5.73}, "C1": {"Vzz_1e21_V_per_m2": 0.92, "asymmetry": 0.03}, "C2": {"Vzz_1e21_V_per_m2": -0.21, "asymmetry": 0.98}, "C3": {"Vzz_1e21_V_per_m2": -0.47, "asymmetry": 0.25}, "O": {"Vzz_1e21_V_per_m2": -0.4, "asymmetry": 0.28, "isotope": "17O", "quadrupole_coupling_size_MHz": 0.246, "highest_NQR_line_MHz": 0.073}}}, "ground_state": {"method": "r²SCAN", "program": "dft", "energy_above_hull_meV_per_atom": 0, "magnetic_order": "none"}, "notes_on_the_results": {"notes": ["At C1, C2, C3 and O, a coarser mesh of k-points may change the gradient by up to a quarter, or by 0.04 × 10²¹ V/m² where it is small.", "Where the asymmetry is near 1, Vzz's sign and axis say little."]}, "run_times": {"this_property": ["r²SCAN single point with electric field gradients, 2 runs (12 atoms): 10 s (768 k-points) and 20 s (12×12×12 k-mesh) on 16 vCPUs (AMD EPYC)."]}}